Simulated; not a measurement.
{"formula": "LaRu4P12", "space_group": "Im-3", "property": "surface energy and work function", "of": {"face": "(2 1 1)", "terminations": ["P, with LaRu2 at 0.23 Å beneath it as cut", "P, with P at 0.25 Å, P at 0.71 Å, P at 0.95 Å and Ru2P2 at 1.19 Å beneath it as cut"]}, "method": {"name": "r²SCAN on a slab", "program": "dft", "known_error": "In our r²SCAN tests, work functions were 0.2 eV too low on average and up to 0.7 (37 faces of 16 crystals), and five elements' mean surface energies within 21% of measurement; compounds' are untested."}, "notes": ["The surface stress is rough: in our test on one face of a metal, it went from 0.8 to 1.9 N/m with the mesh and the thickness.", "The cut breaks 10.0 Ru–P (2.36 Å), 6.2 La–P (3.12 Å), 5.0 La–Ru (3.50 Å) and 5.0 P–P (2.29 to 2.33 Å) bonds per nm², for the two new faces together.", "The slab's two sides differ, so its energy and stress are their means, and any pair of numbers is in the order of the terminations.", "The slab is bare and stoichiometric. A learned potential (PET-OMat) chose its cut and starting positions, from which r²SCAN relaxed it, with its middle held. A reconstruction may have been missed, and no other thickness was tried."], "structure": {"cell": {"a": 8.085}, "sites": [["La", "2a", 0, 0, 0], ["Ru", "8c", 0.25, 0.25, 0.25], ["P", "24g", 0, 0.1439, 0.3583]], "relaxed_in": "r²SCAN", "starting_structure": "a calculated one from the Materials Project", "slab": {"atoms": 68, "thickness_A": 13.2, "surface_cell": {"a": 7.0, "b": 11.43, "gamma": 90.0}}}, "values": {"mean_surface_energy_J_per_m2": 1.73, "work_function_eV": [3.97, 5.07], "mean_tensile_surface_stress_averaged_over_directions_N_per_m": 0.0, "outer_atoms_move_out_from_slab_middle_A": [{"P": -0.08}, {"P": -0.12}]}, "ground_state": {"method": "r²SCAN", "program": "dft", "energy_above_hull_meV_per_atom": 0, "magnetic_order": "none"}, "notes_on_the_results": {"notes": ["Relaxing forms new P–P bonds of 2.23 Å in place of severed ones.", "Another cut of this face gives 1.75 J/m², as the mean of its two sides."]}, "run_times": {"this_property": ["The learned potential PET-OMat, first guess at the structure, which DFT may not use (17 atoms): 10 s on 4 vCPUs (AMD EPYC).", "The learned potential PET-OMat, screening and relaxations of candidate slabs, 4 runs: from 60 s (at most 112 atoms, 1 face) to 3.7 min (at most 200 atoms, 1 face) on 16 vCPUs (AMD EPYC), summing to 9.7 min.", "r²SCAN relaxation in a fixed cell, 5 runs (cell with vacuum): from 44 s (34 atoms, 36 k-points, 6 steps) to 5.7 min (68 atoms, 24 k-points, 14 steps) on 16 vCPUs (AMD EPYC), summing to 14 min.", "r²SCAN single point, 9 runs: from 39 s (17 atoms, 800 k-points) to 2.2 min (68 atoms, 40 k-points, cell with vacuum) on 16 vCPUs (AMD EPYC), summing to 12 min.", "Together these used 9.5 vCPU-hours.", "These runs were for 5 cuts of its faces together."]}}